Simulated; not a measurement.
{"formula": "Zr2Ni3Si5", "space_group": "Ibam", "property": "Bader charges", "method": {"name": "r²SCAN, with Bader's analysis of the density", "program": "our DFT code", "known_error": "In our tests on over 100 crystals, our DFT code's and VASP's mean charges of an element differed by 0.01 e in the median, and by about 0.3 e at most, in perchlorates, where our DFT code's match a calculation with all the electrons."}, "notes": ["Sites are numbered by element in the order of the structure's list, and are given only where an element's atoms differ by 0.05 e or more.", "A Bader charge is not an oxidation state: in a salt it's usually smaller, and in an alloy it also counts how the atoms share the space.", "Our own script averages the atoms' charges, and gives any maximum of the density on a bond between two like atoms of a non-metal or metalloid to those atoms.", "Electrons between the atoms, as in an electride, count as an atom's unless the density has a maximum there."], "structure": {"cell": {"a": 9.495, "b": 10.62, "c": 5.465}, "sites": [["Zr", "8j", 0.2341, 0.3688, 0], ["Ni", "4a", 0, 0, 0.25], ["Ni", "8j", 0.1151, 0.6357, 0], ["Si", "4b", 0.5, 0, 0.25], ["Si", "8g", 0, 0.2314, 0.25], ["Si", "8j", 0.1574, 0.1069, 0]], "relaxed_in": "r²SCAN", "starting_structure": "a calculated one from the Alexandria database"}, "values": {"mean_charges_e": {"Zr": 1.61, "Ni": -1.0, "Si": -0.04}, "charges_of_unlike_sites_e": {"Ni1": -0.48, "Ni2": -1.26, "Si1": 0.23, "Si2": 0.08, "Si3": -0.3}, "mean_basin_volumes_Å3": {"Zr": 13.8, "Ni": 13.8, "Si": 13.8}}, "ground_state": {"method": "r²SCAN", "program": "our DFT code", "energy_above_hull_meV_per_atom": 52, "magnetic_order": "none"}, "run_times": {"this_property": ["Our DFT code, r²SCAN single point with Bader charges (20 atoms, 360 k-points): 28 s on 16 vCPUs (AMD EPYC)."]}}